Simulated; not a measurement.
{"formula": "Rb3CeY2S6", "space_group": "C2/m", "property": "Bader charges", "method": {"name": "r²SCAN+rVV10, with Bader's analysis of the density", "program": "our DFT code", "known_error": "In our tests on over 100 crystals, our DFT code's and VASP's mean charges of an element differed by 0.01 e in the median, and by about 0.3 e at most, in perchlorates, where our DFT code's match a calculation with all the electrons."}, "notes": ["A Bader charge is not an oxidation state: in a salt it's usually smaller, and in an alloy it also counts how the atoms share the space.", "Our own script averages the atoms' charges, and gives any maximum of the density on a bond between two like atoms of a non-metal or metalloid to those atoms.", "The remaining notes are on the crystal's structure and ground state.", "r²SCAN leaves the 4f electron of trivalent Ce at the Fermi level, which can make an insulator a metal. A partly filled 4f shell has several states in r²SCAN, and a calculation can end in one that is up to 0.1 eV per atom above the lowest.", "Beside the open 4f shell of trivalent Ce, Eu or Yb, the gap in r²SCAN+rVV10 usually opens at the 4f levels, and was 4 to 8 times too narrow in our tests on five oxides.", "r²SCAN+rVV10 can choose the wrong magnetic order, or give one to a crystal that really has none."], "caution": "The crystal's structure or ground state is in some doubt; see the notes after the results.", "structure": {"cell": {"a": 7.125, "b": 12.339, "c": 7.967, "beta": 107.36}, "sites": [["Rb", "2a", 0, 0, 0], ["Rb", "4g", 0, 0.3354, 0], ["Ce", "2d", 0, 0.5, 0.5], ["Y", "4h", 0, 0.1669, 0.5], ["S", "4i", 0.2222, 0, 0.6951], ["S", "8j", 0.2369, 0.3286, 0.6959]], "relaxed_in": "r²SCAN+rVV10", "starting_structure": "a calculated one from the Alexandria database"}, "values": {"mean_charges_e": {"Rb": 0.8, "Ce": 1.88, "Y": 2.04, "S": -1.39}, "mean_basin_volumes_Å3": {"Rb": 27.5, "Ce": 20.4, "Y": 14.8, "S": 33.6}}, "ground_state": {"method": "r²SCAN+rVV10", "program": "our DFT code", "energy_above_hull_meV_per_atom": 4, "magnetic_order": "ferromagnetic", "kind_of_order_is_decided_in_this_method": false}, "notes_on_the_results": {"notes": ["The remaining notes are on the crystal's structure and ground state.", "The magnetic order is undecided, since the lowest states are too close to rank with confidence. The spins lie 7.1 Å or more apart and hardly couple, so they would be paramagnetic at all but the lowest temperatures."]}, "run_times": {"this_property": ["Our DFT code, r²SCAN+rVV10 single point with Bader charges (12 atoms, 162 k-points, spin-polarised): 94 s on 16 vCPUs (Intel Xeon)."]}}